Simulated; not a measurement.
{"formula": "Ag2CO3", "space_group": "P2_1/m", "property": "point defect", "of": {"defect": "Ag vacancy"}, "method": {"name": "r²SCAN supercell at one k-point, searched from several starting structures in PBEsol, corrected for its size, and set against HSE06's band edges", "program": "VASP 6.6.1, with our DFT code for the band edges and the permittivity, and pydefect 0.10.1 for the correction"}, "notes": ["Charges from +1 to −1 were calculated, in a supercell of 72 atoms whose images lie 9.8 Å apart. There, at one mean-value k-point, away from Γ, VASP relaxed eight defect structures with PBEsol, and then, with r²SCAN, the best at each charge that the defect held. A relaxation stops, often at its first step in the second functional, once it is predicted to gain under 4 meV more in the first or 8 meV in the second, and that gain is counted. One that runs out of steps may have up to 50 meV left. The size correction (after Kumagai and Oba) uses a static permittivity taken as 8.9 to 16.7 by axis. In our DFT code's perturbation theory with r²SCAN a polar vibration is too near zero in frequency to fix the permittivity, and that vibration is taken as real and very soft.", "The remaining notes are on the crystal's structure and ground state.", "r²SCAN puts Cu's and Ag's filled d levels too high, so such a compound's gap is typically 0.8 to 1.5 eV too narrow, and can close."], "caution": "Some of these results are doubtful; see the notes after them.", "values": {"host_band_gap_eV": 1.88, "stable_charges": [0, -1], "transition_levels": [{"charges": "0/-1", "above_valence_band_eV": 0.11, "below_conduction_band_eV": 1.77, "kind": "shallow acceptor"}], "formation_energy_with_fermi_level_at_valence_band_top_eV": {"0": 1.22, "-1": 1.33}, "formation_energy_with_fermi_level_in_mid_gap_eV": 0.39, "growth_for_these_energies": {"chemical_potentials_from_elements_at_0_K_eV": {"Ag": 0.0}, "in_equilibrium_with": ["elemental Ag", "solid CO₂ from the Materials Project"]}}, "structure": {"cell": {"a": 3.182, "b": 9.643, "c": 4.901, "beta": 93.57}, "sites": [["Ag", "4f", 0.2359, 0.0716, 0.2007], ["C", "2e", 0.7958, 0.25, 0.715], ["O", "2e", 0.9721, 0.25, 0.9607], ["O", "4f", 0.2915, 0.6348, 0.4066]], "relaxed_in": "r²SCAN", "starting_structure": "a measured one from the Crystallography Open Database"}, "ground_state": {"method": "r²SCAN", "program": "our DFT code", "energy_above_hull_meV_per_atom": 0, "magnetic_order": "none"}, "notes_on_the_results": {"notes": ["Aligned by the mean electrostatic potential, HSE06's valence-band top lies 0.78 eV below r²SCAN's, and its conduction-band bottom 0.30 eV above r²SCAN's, whose gap is 0.80 eV with the supercell's settings. Unless it is said below, a deep level stays put while those edges move, so its depth changes by that edge's shift.", "The level (0/−1) is shallow: no deeper state of its hole was found by a search that began in PBEsol, and a hydrogen-like model with a calculated band mass of 1.2 free-electron masses binds it by roughly 0.11 eV.", "At a charge of −1, its 4 nearest O (at first 2.22 to 2.70 Å away) move about 0.05 Å outwards.", "By these energies the crystal can't form from O₂ at 1000 K and 1 bar (−1.10 eV for O), so the growth that needs the least of that gas is taken, whether or not it is the best.", "With the Fermi level less than 0.55 eV below the conduction-band bottom its energy is below zero, so it would form until it had pushed the Fermi level back."], "on_the_method": {"known_error": "This sort of defect wasn't checked systematically, but donors' levels deeper than 0.1 eV were 0.4 eV from measured ones on average, and anion vacancies' 0.6 eV; formation energies were 0.5 eV off for Schottky and Frenkel pairs, nearly all in halides, and a like calculation of neutral oxygen vacancies was 0.8 eV off."}}, "run_times": {"this_property": ["Our DFT code, r²SCAN single point (12 atoms, 56 k-points): 8 s on 4 vCPUs (Intel Xeon 6975P-C).", "Our DFT code, HSE06 single point with band energies (12 atoms, 108 k-points, bands at 5 k-points): 65 s on 16 vCPUs (AMD EPYC).", "Our DFT code, r²SCAN single point with band energies (12 atoms, 135 k-points, bands at 4 k-points): 7 s on 4 vCPUs (Intel Xeon).", "Our DFT code, r²SCAN DFPT Γ-point phonons, permittivity and Born charges with their ground state (12 atoms, 96 k-points, further k-points of its own for the field's response): 5.8 min on 4 vCPUs (Intel Xeon Platinum 8375C).", "Our DFT code, r²SCAN DFPT Γ-point phonons with their ground state (12 atoms, 432 k-points): 5 s on one H100 GPU.", "pydefect, finite-size charge corrections, 7 runs: 1 to 3 s each on 4 vCPUs (AMD EPYC), summing to 15 s.", "Its runs, timed or not, include those on the perfect crystal, and any on an element, but not those behind its hull of competing phases."]}}